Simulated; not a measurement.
{"title": "BCl₃(g) + H* → BCl₂* + HCl(g), at a surface Ge atom on H-covered Ge(111)", "sort": "exchange with a surface group", "process": "epitaxy on Ge from the vapour, or its doping, pretreatment or contamination", "equation": "BCl₃(g) + H* → BCl₂* + HCl(g)", "surface": "H-covered Ge(111): unreconstructed. Each dangling bond bears H. The site is a surface Ge atom. In the equation, * marks a group on the surface.", "molecules": ["boron trichloride"], "series": [{"series": "exchange with a surface group, as the reaction changes (crystal: Ge; face: (111); cover of the other sites: H; at a surface Ge atom)", "what_changes": "the reaction", "here": "BCl₃(g) + H* → BCl₂* + HCl(g)"}, {"series": "exchange with a surface group, as the crystal changes (reaction: BCl₃(g) + H* → BCl₂* + HCl(g); face: (111); cover of the other sites: H)", "what_changes": "the crystal", "here": "Ge, at a surface Ge atom"}, {"series": "exchange with a surface group, as the face changes (reaction: BCl₃(g) + H* → BCl₂* + HCl(g); crystal: Ge; cover of the other sites: H; at a surface Ge atom)", "what_changes": "the face", "here": "(111)"}], "method": {"slab": "The slab has 8 atomic layers, and was built at the bulk's r²SCAN+rVV10 lattice constants. Its lowest two layers are held, as is the underside's ending of H. The top's reconstruction and cover were chosen, and weren't tested against others. For this record DFT relaxed all but the 27 held atoms of the slab's 90 (Ge₇₂H₁₈), in a periodic cell of 12.00 by 12.00 Å at 120° (1.25 nm²) that is 30 Å high.", "dft": "Plane-wave PAW DFT in our DFT code, with a cutoff of 510 eV (around which the plane waves fade out), a 2×2 mesh of k-points shifted from Γ by 0.5 and 0.5 of a step, Gaussian smearing of 0.02 eV and a dipole correction. Each gas is one molecule in a box, at the same cutoff. Structures were converged on r²SCAN+rVV10's own forces, to 0.03 eV/Å unless a doubt says otherwise, by our optimiser, in which a learned potential only chooses the next point. Each energy is then a single point with a search for lower electronic states, magnetic ones included. The values in HSE06-D3(BJ), rev-vdW-DF2, RPBE and ωB97M-V are such single points on r²SCAN+rVV10's structures, and not those methods' own minima or saddles. RPBE has no dispersion term, so can put a state that dispersion binds, as it does a large adsorbed molecule, far too high.", "search": "Paths were searched with the potential PET-MAD (PET-MAD-S 1.6, learned from r²SCAN without spin), with D3(BJ) added. From 1 choice of reacting atoms it relaxed 100 poses with the bonds half made, tried to climb from 6 of them to saddles, and drove the bonds from 10 other starts, and found 15 paths, repeats included. 3 of the lowest paths were then tried in DFT. The record gives one that runs downhill from the gas if there is one, and otherwise the lowest, preferring those without side reactions. Each saddle has a negative curvature in DFT, and was followed down on both sides. A lower path, or another reaction altogether, may exist. Any barrier between the gas and the path's start wasn't searched for in DFT.", "clusters": "A value “on a cluster” is the slab's in ωB97M-V, plus the named method's less ωB97M-V's on H10BCl3Ge4, which is cut from each structure around the reacting atoms, with H on its 9 cut bonds. A gas is its own cluster. Those runs are our DFT code's, all-electron and scalar-relativistic, with the functionals in x2c-TZVPPall with added diffuse functions, and with no counterpoise correction. CCSD(T) is on restricted Hartree–Fock orbitals, with a frozen core and frozen natural orbitals, in x2c-TZVPPall, and MP2 adds the step to x2c-QZVPPall with diffuse functions, without extrapolating. Whatever the cluster leaves out, such as most of a molecule's binding by dispersion, stays the hybrid's. As a test of the cut, the change from r²SCAN+rVV10 to ωB97M-V in the barrier differs by 0.04 eV between cluster and slab, or 3% of that value.", "zero_point_terms": "They are harmonic, from the vibrations of 9 atoms at and around the reacting bonds, with all the others held. Each is for r²SCAN+rVV10's own states, and needn't suit a method whose value is between others.", "warnings": "The optimiser's points go through the program's interface for dynamics, which can warn of a trajectory's energy whenever the search jumps to an unrelated structure. A real change of electronic state at a given structure shows against its single point, and is then listed as a doubt."}, "known_errors": ["This sort of step hasn't been checked against measurements. Where 17 of our saddles' energies from the gas were set against experiments, mostly for small molecules on silicon and metals, r²SCAN+rVV10 was off by 0.38 eV on average (70% of their mean size), and too low in 16. On the same structures the error was 0.30 eV (55%) in rev-vdW-DF2, 0.28 eV (51%) in RPBE.", "In 94 random steps of this kind, a second search with two to four times the tries found a path more than 0.1 eV lower, or one with no barrier, in 6, where barriers averaged 1.0 eV. Six slower ones hadn't ended, and neither search can find a mechanism that wasn't among its routes.", "On our structures, mostly of non-metals, VASP's single points repeated 133 of r²SCAN+rVV10's barriers to 0.008 eV on average (1% of their mean size), and 159 reaction energies to 0.012 eV (1%). A finer k-mesh moved such values by under 0.01 eV on average (under 1%), and by 0.17 eV at most.", "Energies are electronic ones, extrapolated to no smearing, with no zero-point, thermal or entropy terms and no spin–orbit coupling. They hold for this slab and coverage, and the slab's size wasn't varied for this case."], "reacting_bonds": {"site_and_mechanism": "the two bonds swap partners", "bonds_to_form": ["B91–Ge5", "Cl92–H89"], "bonds_to_break": ["Ge5–H89"], "bonds_free_to_break_or_stay": ["B91–Cl92"]}, "outcome": "One saddle was found on the path.", "values": [{"quantity": "barrier", "definition": "The energy of the saddle less that of the path's start.", "eV": {"r²SCAN+rVV10": 1.33, "CCSD(T) on a cluster": 1.45, "HSE06-D3(BJ)": 1.39, "rev-vdW-DF2": 1.29, "RPBE": 1.5, "ωB97M-V": 1.49}, "agreement": "The slab's 4 methods with dispersion span 0.20 eV, or 15% of r²SCAN+rVV10's value.", "zero_point_term_to_add_eV": {"r²SCAN+rVV10": -0.05}}, {"quantity": "saddle's energy from the gas", "definition": "The energy of the saddle less that of the reactants apart. It's negative where the saddle lies below the gas's level.", "eV": {"r²SCAN+rVV10": 1.13, "CCSD(T) on a cluster": 1.33, "HSE06-D3(BJ)": 1.04, "rev-vdW-DF2": 1.07, "RPBE": 1.95, "ωB97M-V": 1.37}, "agreement": "The slab's 4 methods with dispersion agree on the sign, and span 0.33 eV, or 29% of r²SCAN+rVV10's value. RPBE, without dispersion, has the same sign as r²SCAN+rVV10.", "zero_point_term_to_add_eV": {"r²SCAN+rVV10": -0.05}}, {"quantity": "reverse barrier", "definition": "The energy of the saddle less that of the path's end.", "eV": {"r²SCAN+rVV10": 0.74, "CCSD(T) on a cluster": 1.07, "HSE06-D3(BJ)": 0.85, "rev-vdW-DF2": 0.72, "RPBE": 1.03, "ωB97M-V": 1.04}, "agreement": "The slab's 4 methods with dispersion span 0.32 eV, or 43% of r²SCAN+rVV10's value.", "zero_point_term_to_add_eV": {"r²SCAN+rVV10": -0.04}}, {"quantity": "largest rise", "definition": "Each method's own largest rise from one state to a later one, between the reactants and the products, among the states that it calculated. In r²SCAN+rVV10 it's from the path's start to the saddle.", "eV": {"r²SCAN+rVV10": 1.33, "CCSD(T) on a cluster": 1.45, "HSE06-D3(BJ)": 1.39, "rev-vdW-DF2": 1.29, "RPBE": 1.95, "ωB97M-V": 1.49}, "agreement": "The slab's 4 methods with dispersion span 0.20 eV, or 15% of r²SCAN+rVV10's value.", "zero_point_term_to_add_eV": {"r²SCAN+rVV10": -0.05}}, {"quantity": "adsorption energy", "definition": "The energy of the path's start less that of the reactants apart. It's negative where the gas binds, before it reacts. Only places near the reacting sites were searched.", "eV": {"r²SCAN+rVV10": -0.21, "CCSD(T) on a cluster": -0.12, "HSE06-D3(BJ)": -0.35, "rev-vdW-DF2": -0.22, "RPBE": 0.44, "ωB97M-V": -0.12}, "agreement": "The slab's 4 methods with dispersion agree on the sign, and span 0.23 eV, or 110% of r²SCAN+rVV10's value. RPBE, without dispersion, has the opposite sign to r²SCAN+rVV10.", "zero_point_term_to_add_eV": {"r²SCAN+rVV10": 0.01}}, {"quantity": "reaction energy", "definition": "The energy of the products apart less that of the reactants apart. It's negative where the step releases energy. The surface after was relaxed from this path's end, and may not be in its lowest form.", "eV": {"r²SCAN+rVV10": 0.55, "CCSD(T) on a cluster": 0.42, "HSE06-D3(BJ)": 0.39, "rev-vdW-DF2": 0.51, "RPBE": 0.84, "ωB97M-V": 0.49}, "agreement": "The slab's 4 methods with dispersion agree on the sign, and span 0.16 eV, or 29% of r²SCAN+rVV10's value. RPBE, without dispersion, has the same sign as r²SCAN+rVV10.", "zero_point_term_to_add_eV": {"r²SCAN+rVV10": -0.04}}, {"quantity": "reaction energy before anything leaves", "definition": "The energy of the path's end less that of the reactants apart.", "eV": {"r²SCAN+rVV10": 0.38, "CCSD(T) on a cluster": 0.26, "HSE06-D3(BJ)": 0.18, "rev-vdW-DF2": 0.36, "RPBE": 0.91, "ωB97M-V": 0.33}, "agreement": "The slab's 4 methods with dispersion agree on the sign, and span 0.20 eV, or 53% of r²SCAN+rVV10's value. RPBE, without dispersion, has the same sign as r²SCAN+rVV10.", "zero_point_term_to_add_eV": {"r²SCAN+rVV10": -0.01}}, {"quantity": "desorption energy of what leaves", "definition": "The energy of the products apart less that of the path's end. It includes the surface's relaxation afterwards, and no barrier to it was searched for.", "eV": {"r²SCAN+rVV10": 0.16, "CCSD(T) on a cluster": 0.15, "HSE06-D3(BJ)": 0.21, "rev-vdW-DF2": 0.16, "RPBE": -0.07, "ωB97M-V": 0.16}, "agreement": "The slab's 4 methods with dispersion agree on the sign, and span 0.05 eV, or 31% of r²SCAN+rVV10's value. RPBE, without dispersion, has the opposite sign to r²SCAN+rVV10.", "zero_point_term_to_add_eV": {"r²SCAN+rVV10": -0.03}}], "rate_constants": {"about": "log₁₀ of rates in s⁻¹ over one saddle at one site, by harmonic transition-state theory. Each takes its method's energies, and r²SCAN+rVV10's quantum vibrations of the atoms that the zero-point terms cover, with those under 50 cm⁻¹ raised to that. The spread is that of the methods with dispersion. It isn't the whole error, since tunnelling, other paths, anharmonic motion and the other atoms' entropy are left out. None is given where a barrier is too low for the theory, or from a molecule that the method binds by under 3kT. They haven't been checked against measurements, and aren't rates of growth or etching.", "tables": [{"of": "From the gas over the saddle. It's for a free site and an ideal gas at 1 Torr, and holds while adsorbed molecules mostly desorb again. None is given where they would mostly fill the site.", "rates": [{"celsius": 300, "log10_per_second": {"r²SCAN+rVV10": -8.0, "CCSD(T) on a cluster": -9.8, "HSE06-D3(BJ)": -7.2, "rev-vdW-DF2": -7.5, "RPBE": -15.2, "ωB97M-V": -10.2}, "spread_in_decades": 3.0}, {"celsius": 400, "log10_per_second": {"r²SCAN+rVV10": -6.5, "CCSD(T) on a cluster": -8.0, "HSE06-D3(BJ)": -5.8, "rev-vdW-DF2": -6.1, "RPBE": -12.6, "ωB97M-V": -8.3}, "spread_in_decades": 2.5}, {"celsius": 500, "log10_per_second": {"r²SCAN+rVV10": -5.3, "CCSD(T) on a cluster": -6.6, "HSE06-D3(BJ)": -4.7, "rev-vdW-DF2": -4.9, "RPBE": -10.6, "ωB97M-V": -6.9}, "spread_in_decades": 2.2}]}, {"of": "From the path's start over the saddle. The molecule can desorb instead, so this doesn't rank gases by how readily they react.", "rates": [{"celsius": 300, "log10_per_second": {"r²SCAN+rVV10": 1.4, "CCSD(T) on a cluster": null, "HSE06-D3(BJ)": 0.9, "rev-vdW-DF2": 1.8, "RPBE": null, "ωB97M-V": null}}, {"celsius": 400, "log10_per_second": {"r²SCAN+rVV10": 3.1, "CCSD(T) on a cluster": null, "HSE06-D3(BJ)": 2.7, "rev-vdW-DF2": 3.4, "RPBE": null, "ωB97M-V": null}}, {"celsius": 500, "log10_per_second": {"r²SCAN+rVV10": 4.4, "CCSD(T) on a cluster": null, "HSE06-D3(BJ)": 4.0, "rev-vdW-DF2": 4.7, "RPBE": null, "ωB97M-V": null}}]}, {"of": "Backwards from the path's end over the saddle. The molecule can desorb instead, so this doesn't rank gases by how readily they react.", "rates": [{"celsius": 300, "log10_per_second": {"r²SCAN+rVV10": null, "CCSD(T) on a cluster": null, "HSE06-D3(BJ)": 4.2, "rev-vdW-DF2": null, "RPBE": null, "ωB97M-V": null}}, {"celsius": 400, "log10_per_second": {"r²SCAN+rVV10": null, "CCSD(T) on a cluster": null, "HSE06-D3(BJ)": 5.2, "rev-vdW-DF2": null, "RPBE": null, "ωB97M-V": null}}]}]}, "states": {"about": "All of these are r²SCAN+rVV10's, unless a key names another method. An atom's number is its place in the cell, and a bonded neighbour is any atom within about 1.3 times the sum of the covalent radii, which at a saddle can be a mere contact. Energies count from the surface before the step, with any arriving gas far away. An imaginary wavenumber is from DFT's curvature along a direction that the optimiser's model gave, so its size is a lower limit. Stiff vibrations are the harmonic ones above 1300 cm⁻¹, of the atoms around the reacting bonds alone. Bader's charges are left out where their basins were doubtful, and on a slab with covalent bonds between like atoms, where their signs can mislead. Löwdin's are on another scale, and are too positive by the electrons that their orbitals miss, as their mean shows. A slab's gap and edges are those of the whole thin slab at its k-points, surface states and underside included, so they aren't the material's own. Those points omit Γ, so they can overstate even the slab's gap, and serve only to compare states. Where a molecule has no bound empty level, its LUMO is a state of its box. The dipole is the whole cell's, and is positive where its positive end is on top.", "in_order": [{"state": "the surface before the step", "is": "a minimum", "lengths_Å": {"Ge5–H89": 1.54}, "stiff_vibrations_per_cm": [2036], "bonded_neighbours_Å": {"Ge5": "H89 1.54, Ge14 2.44, Ge18 2.44, Ge17 2.44", "H89": "Ge5 1.54"}, "loewdin_charges_e": {"Ge5": 0.1, "H89": -0.02, "mean of all atoms": 0.03}, "gap_eV": {"r²SCAN+rVV10": 1.32, "HSE06-D3(BJ)": 1.65}, "band_edges_from_the_vacuum_eV": {"r²SCAN+rVV10": {"highest_filled": -4.62, "lowest_empty": -3.3}, "HSE06-D3(BJ)": {"highest_filled": -4.78, "lowest_empty": -3.13}}, "dipole_e_Å": 0.01}, {"state": "the arriving gas", "is": "a molecule of BCl₃", "lengths_Å": {"B91–Cl92": 1.74}, "bonded_neighbours_Å": {"B91": "Cl92 1.74, Cl93 1.74, Cl94 1.74", "Cl92": "B91 1.74"}, "loewdin_charges_e": {"B91": 0.2, "Cl92": 0.01, "mean of all atoms": 0.06}, "homo_lumo_gap_eV": {"r²SCAN+rVV10": 5.6, "HSE06-D3(BJ)": 6.52}}, {"state": "the path's start", "is": "a minimum", "energy_eV": -0.21, "lengths_Å": {"B91–Ge5": 3.06, "Cl92–H89": 2.5, "Ge5–H89": 1.62, "B91–Cl92": 1.79}, "stiff_vibrations_per_cm": [1851], "bonded_neighbours_Å": {"Ge5": "H89 1.62, Ge14 2.43, Ge18 2.43, Ge17 2.43", "H89": "B91 1.44, Ge5 1.62", "B91": "H89 1.44, Cl92 1.79, Cl94 1.79, Cl93 1.79", "Cl92": "B91 1.79"}, "loewdin_charges_e": {"Ge5": 0.23, "H89": -0.02, "B91": 0.11, "Cl92": -0.08, "mean of all atoms": 0.03}, "gap_eV": {"r²SCAN+rVV10": 1.29, "HSE06-D3(BJ)": 1.63}, "dipole_e_Å": -0.51, "other_bonds_since_the_reactants": "H89–B91 formed"}, {"state": "the saddle", "is": "a saddle", "energy_eV": 1.13, "lengths_Å": {"B91–Ge5": 2.26, "Cl92–H89": 1.61, "Ge5–H89": 1.94, "B91–Cl92": 2.38}, "angles_deg": {"H89–Ge5–B91": 38, "Cl92–B91–Ge5": 100, "Ge5–H89–Cl92": 172, "B91–Cl92–H89": 35}, "imaginary_wavenumber_per_cm": 639, "stiff_vibrations_per_cm": [1511], "bonded_neighbours_Å": {"Ge5": "H89 1.94, B91 2.26, Ge14 2.45, Ge17 2.45, Ge18 2.46", "H89": "B91 1.39, Cl92 1.61, Ge5 1.94", "B91": "H89 1.39, Cl93 1.76, Cl94 1.76, Ge5 2.26", "Cl92": "H89 1.61"}, "loewdin_charges_e": {"Ge5": 0.15, "H89": 0.2, "B91": 0.0, "Cl92": -0.25, "mean of all atoms": 0.03}, "gap_eV": {"r²SCAN+rVV10": 1.31, "HSE06-D3(BJ)": 1.65}, "dipole_e_Å": -0.34}, {"state": "the path's end", "is": "a minimum", "energy_eV": 0.38, "lengths_Å": {"B91–Ge5": 2.05, "Cl92–H89": 1.29, "Ge5–H89": 4.94, "B91–Cl92": 4.76}, "stiff_vibrations_per_cm": [2775], "bonded_neighbours_Å": {"Ge5": "B91 2.05, Ge17 2.44, Ge18 2.45, Ge14 2.45", "H89": "Cl92 1.29", "B91": "Cl93 1.75, Cl94 1.75, Ge5 2.05", "Cl92": "H89 1.29"}, "loewdin_charges_e": {"Ge5": 0.09, "H89": 0.25, "B91": 0.02, "Cl92": -0.2, "mean of all atoms": 0.03}, "gap_eV": {"r²SCAN+rVV10": 1.32, "HSE06-D3(BJ)": 1.65}, "dipole_e_Å": -0.22}, {"state": "the surface after the step", "is": "a minimum", "lengths_Å": {"B91–Ge5": 2.05}, "bonded_neighbours_Å": {"Ge5": "B91 2.05, Ge17 2.44, Ge18 2.45, Ge14 2.45", "B91": "Cl93 1.75, Cl94 1.75, Ge5 2.05"}, "loewdin_charges_e": {"Ge5": 0.09, "B91": 0.02, "mean of all atoms": 0.03}, "gap_eV": {"r²SCAN+rVV10": 1.32, "HSE06-D3(BJ)": 1.66}, "band_edges_from_the_vacuum_eV": {"r²SCAN+rVV10": {"highest_filled": -4.71, "lowest_empty": -3.39}, "HSE06-D3(BJ)": {"highest_filled": -4.88, "lowest_empty": -3.23}}, "dipole_e_Å": -0.05}, {"state": "the leaving gas", "is": "a molecule of HCl", "lengths_Å": {"Cl92–H89": 1.28}, "stiff_vibrations_per_cm": [2973], "bonded_neighbours_Å": {"H89": "Cl92 1.28", "Cl92": "H89 1.28"}, "loewdin_charges_e": {"H89": 0.28, "Cl92": -0.19, "mean of all atoms": 0.05}, "homo_lumo_gap_eV": {"r²SCAN+rVV10": 7.78, "HSE06-D3(BJ)": 8.29}}]}, "structures": {"about": "Positions in Å of the reacting groups and the atoms that hold them, with the vacuum along +z. The slab is periodic in its plane, so two bonded atoms may be printed a cell apart. The minima and saddles are r²SCAN+rVV10's.", "the path's start": "Ge5 2.01 5.77 17.92; Ge14 2.01 3.41 17.32; Ge17 -0.04 6.95 17.32; Ge18 4.05 6.94 17.32; H89 2.01 5.77 19.54; B91 2.00 5.76 20.98; Cl92 0.48 4.87 21.31; Cl93 2.00 7.52 21.31; Cl94 3.53 4.88 21.31", "the saddle": "Ge5 2.01 5.77 18.05; Ge14 2.02 3.43 17.34; Ge17 -0.01 6.94 17.34; Ge18 4.06 6.95 17.37; H89 1.19 5.29 19.75; B91 2.30 5.93 20.29; Cl92 0.35 4.80 21.03; Cl93 2.10 7.58 20.86; Cl94 3.63 4.94 20.86", "the path's end": "Ge5 2.01 5.77 18.12; Ge14 2.02 3.46 17.32; Ge17 0.02 6.93 17.32; Ge18 4.02 6.91 17.32; H89 -1.93 4.53 20.84; B91 2.06 5.74 20.18; Cl92 -1.91 3.63 21.76; Cl93 0.77 6.43 21.13; Cl94 3.42 5.01 20.99"}, "run_times": ["relaxations with the learned potential PET-MAD and D3(BJ) (90 atoms): 14 s on 8 vCPUs (Intel Xeon).", "search for the step's paths with the learned potential PET-MAD and D3(BJ) (94 atoms): 1,517 s on 16 vCPUs (AMD EPYC).", "r²SCAN+rVV10 relaxation in our DFT code, with the learned potential PET-MAD choosing the steps, 3 runs (90 to 94 atoms): 57 to 133 s each on 16 vCPUs (AMD EPYC, Intel Xeon 6975P-C).", "r²SCAN+rVV10 single point in our DFT code, with a search for lower electronic states, 6 runs (90 to 94 atoms): 137 to 293 s each on 16 vCPUs (AMD EPYC, Intel Xeon, Intel Xeon 6975P-C).", "r²SCAN+rVV10 relaxation of a molecule in our DFT code, with the learned potential PET-MAD choosing the steps, 2 runs (2 to 4 atoms): 12 to 14 s each on 8 vCPUs (AMD EPYC).", "r²SCAN+rVV10 single point of a molecule in our DFT code, with a search for lower electronic states, 2 runs (2 to 4 atoms): 13 to 15 s each on 8 vCPUs (AMD EPYC).", "r²SCAN+rVV10 search for saddles and their ends in our DFT code, with the learned potential PET-MAD choosing the steps (94 atoms): 1,718 s on 16 vCPUs (Intel Xeon 6975P-C).", "rev-vdW-DF2 single point of a molecule in our DFT code, with a search for lower electronic states, 2 runs (2 to 4 atoms): 10 to 17 s each on 8 vCPUs (AMD EPYC).", "RPBE single point of a molecule in our DFT code, with a search for lower electronic states, 2 runs (2 to 4 atoms): 6 to 9 s each on 8 vCPUs (AMD EPYC).", "HSE06-D3(BJ) single point of a molecule in our DFT code, with a search for lower electronic states, 2 runs (2 to 4 atoms): 10 to 21 s each on 8 vCPUs (AMD EPYC).", "ωB97M-V single point of a molecule in our DFT code, with a search for lower electronic states, 2 runs (2 to 4 atoms): 26 to 33 s each on 8 vCPUs (AMD EPYC).", "rev-vdW-DF2 single point in our DFT code, with a search for lower electronic states (90 atoms): 99 s on 16 vCPUs (AMD EPYC).", "RPBE single point in our DFT code, with a search for lower electronic states (90 atoms): 69 s on 16 vCPUs (AMD EPYC).", "HSE06-D3(BJ) single point in our DFT code, with a search for lower electronic states (90 atoms): 29 s on one H200.", "ωB97M-V single point in our DFT code, with a search for lower electronic states (90 atoms): 3,566 s on 16 vCPUs (AMD EPYC).", "rev-vdW-DF2 single points on 4 structures in our DFT code, with a search for lower electronic states (94 atoms): 2,134 s on 16 vCPUs (Intel Xeon).", "RPBE single points on 4 structures in our DFT code, with a search for lower electronic states (94 atoms): 1,039 s on 16 vCPUs (Intel Xeon).", "HSE06-D3(BJ) single points on 4 structures in our DFT code, with a search for lower electronic states (94 atoms): 10,722 s on 16 vCPUs (Intel Xeon).", "a run of our DFT code that needed more memory (92 atoms): 1,308 s on 16 vCPUs (AMD EPYC).", "ωB97M-V single points on 4 structures in our DFT code, with a search for lower electronic states (94 atoms): 297 s on one H100.", "r²SCAN+rVV10 force constants by finite differences in our DFT code, 5 runs (90 to 94 atoms): 369 to 2,281 s each on 16 vCPUs (AMD EPYC, Intel Xeon).", "r²SCAN+rVV10 force constants by finite differences in our DFT code, 2 runs (2 to 4 atoms): 21 to 60 s each on 8 vCPUs (AMD EPYC).", "single points of a molecule or a capped cluster in HSE06-D3(BJ), ωB97M-V, r²SCAN+rVV10, in a triple-zeta basis, in our DFT code, 7 runs (2 to 18 atoms): 7 to 58 s each on 8 vCPUs (AMD EPYC, Intel Xeon).", "CCSD(T) of a molecule or a capped cluster in a triple-zeta basis, with MP2 in a quadruple-zeta one, in our DFT code (14 atoms): 30 s on 16 vCPUs (AMD EPYC).", "CCSD(T) of a molecule or a capped cluster in a triple-zeta basis, with MP2 in a quadruple-zeta one, in our DFT code, 2 runs (2 to 4 atoms): 8 to 15 s each on 8 vCPUs (AMD EPYC, Intel Xeon).", "CCSD(T) of a molecule or a capped cluster in a triple-zeta basis, with MP2 in a quadruple-zeta one, in our DFT code, 4 runs (16 to 18 atoms): 81 to 114 s each on 32 vCPUs (Intel Xeon)."]}